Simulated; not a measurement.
{"formula": "HfTi3C2", "space_group": "P-3m1", "property": "optical response and colour of a metal", "method": {"name": "r²SCAN", "program": "dft", "known_error": "In our tests on 21 metals, its reflectance near 633 nm missed the measured one by 4 percentage points in the median, but by 19 to 28 in copper, TiN and AuAl₂, and in an earlier test by 38 in VN."}, "notes": ["The spectrum is that of independent particles, without local fields or spin–orbit coupling. The free electrons' damping isn't calculated, but taken as 0.1 eV. The transitions between bands are smeared by 0.1 eV, and their lifetimes, which would smooth peaks and dips, are left out.", "A reflectance is a flat surface's at normal incidence, and the colour is that of its mirror reflection in daylight. They and ε are means over polarisations. The film is free-standing and has that mean ε, and the sunlight is AM1.5G. The sphere is far smaller than the wavelength, and a value for a range is a mean over photon energy. The dip is the lowest clear local minimum from 390 to 750 nm, and its place is only rough.", "The lowest plasmon is taken as the first energy at which ε₁ rises through zero with an ε₂ under 2, or under 5 if that zero is sharp. The strongest peak of energy loss can lie far higher. Over 8 eV ε₁ often grazes zero, so the plasmon can be many eV wide, and another zero could have counted. Its energy hasn't been tested against measurement."], "values": {"unscreened_plasma_energy_of_free_electrons_eV": 2.97, "least_unscreened_plasma_energy_over_polarisations_eV": 2.29, "polarisation_of_plasmon_and_onset": "across c", "lowest_plasmon_eV": 17.21, "interband_onset_eV": null, "reflectance_percent": {"450 nm": 40, "550 nm": 36, "633 nm": 41, "650 nm": 43}, "permittivity_at_633_nm": {"ε1": 2.2, "ε2": 11}, "dip_in_reflectance": {"wavelength_nm": 560, "reflectance_percent": 35}, "interband_ε2": {"0.5 eV": 44, "0.75 eV": 34, "1 eV": 27, "1.25 eV": 16, "1.5 eV": 14, "2 eV": 10, "3 eV": 13, "5 eV": 11}, "colour_CIELAB": {"L*": 67, "a*": 4, "b*": -4, "C*": 6}, "sunlight_absorbed_by_an_opaque_piece_percent": 52, "daylight_through_a_10_nm_film_percent": 40, "width_of_hyperbolic_range_eV": 0.0, "absorption_of_a_small_sphere_in_water_um2_per_um3": {"400 to 700 nm": 14, "700 to 1350 nm": 7.8}, "mean_interband_ε2_from_800_to_2500_nm": 26}, "structure": {"cell": {"a": 6.227, "c": 5.04}, "sites": [["Hf", "2d", "1/3", "2/3", 0.2615], ["Ti", "6i", 0.1668, 0.8332, 0.774], ["C", "1a", 0, 0, 0], ["C", "3e", 0.5, 0, 0]], "relaxed_in": "r²SCAN", "starting_structure": "a calculated one from the Alexandria database"}, "ground_state": {"method": "r²SCAN", "program": "dft", "energy_above_hull_meV_per_atom": 67, "magnetic_order": "none"}, "notes_on_the_results": {"notes": ["The free electrons' plasma energy is 2.97 eV (3.3 across c and 2.3 along c). The plasmon is given for light polarised across c, where the crystal conducts best. That polarisation's ε₁ first rises through zero at 1.46 eV, but with an ε₂ of 15 that is too damped to count as a plasmon. The lowest zero that is sharp, or has little loss, is the plasmon at 17.21 eV.", "Up to 8 eV, the mean ε₂ of the transitions between bands has a local peak of 14 at 3.7 eV. For light polarised across c, the ε₂ of the transitions between bands is already over 1 at 0.3 eV, the lowest energy that is looked at, so no onset is given. A clear window, in which it stays under 1 just above the plasmon, is looked for only where the plasmon lies under 5 eV.", "At 633 nm, depending on the polarisation, it reflects 39% across c and 45% along c, a contrast of 6 points.", "Between 0.5 and 5 eV, a small sphere of it in water absorbs with its most prominent peak at 2.00 eV, where its cross-section for each volume is 15 μm² per μm³ and ε is 1.3 + 12i for the polarisation that absorbs most. By 5 eV that cross-section has risen further, to 46. The sphere's plasmon needs ε₁ near −3.5 and a small ε₂.", "From 4.62 eV to 5.65 eV, ε₁ is negative for one polarisation and positive for another, and that is the widest of several such stretches. But to count as hyperbolic it has to be larger in size than ε₂ in both, and no such range is 0.05 eV wide. Within that stretch it comes nearest at 5.01 eV, where ε is −2.0 + 10i across c and 2.1 + 11i along c."]}, "run_times": {"this_property": ["r²SCAN single point with independent-particle optics (12 atoms, 432 k-points, 93 empty bands): 38 min on 4 vCPUs (AMD EPYC)."]}}